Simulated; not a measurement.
{"formula": "Sr5PbSe6", "space_group": "C2/m", "property": "spin–orbit splittings at the band edges", "method": {"name": "r²SCAN with spin–orbit coupling", "program": "dft", "known_error": "In our tests on 11 semiconductors with no atom heavier than tellurium, r²SCAN's split-off energies were typically 5% under the measured ones (in Carrier and Wei, arXiv:cond-mat/0403409), while its gaps are usually too narrow, and its spin splittings have had only one test against measurement (Sakano et al., arXiv:1205.3005)."}, "notes": ["The bands, and so the gap, were made self-consistent with spin–orbit coupling, with no atom moved.", "The crystal has an inversion, which with time reversal keeps every level twofold, so no band's spins are split.", "Coordinates of k are in the reciprocal axes of the conventional cell.", "The remaining notes are on the crystal's structure and ground state.", "The gap in r²SCAN+rVV10 is typically 20 to 30% too narrow, by our tests."], "structure": {"cell": {"a": 7.63, "b": 13.215, "c": 7.628, "beta": 109.47}, "sites": [["Sr", "2a", 0, 0, 0], ["Sr", "4g", 0, 0.3346, 0], ["Sr", "4h", 0, 0.167, 0.5], ["Pb", "2d", 0, 0.5, 0.5], ["Se", "4i", 0.2497, 0, 0.7497], ["Se", "8j", 0.2499, 0.1667, 0.2498]], "relaxed_in": "r²SCAN+rVV10", "starting_structure": "a calculated one from the Alexandria database"}, "values": {"r²SCAN_gap_without_the_coupling_eV": 2.87, "r²SCAN_gap_with_the_coupling_eV": 2.83, "valence_top_at": "near k = (0.08, 0, 0.38)", "conduction_bottom_at": "zone-boundary point k = (0, 1, 0)", "valence_spin_splitting_meV": 0, "valence_spin_splitting_coefficient_α_eV_Å": 0, "conduction_spin_splitting_meV": 0, "conduction_spin_splitting_coefficient_α_eV_Å": 0}, "ground_state": {"method": "r²SCAN+rVV10", "program": "dft", "energy_above_hull_meV_per_atom": 6, "magnetic_order": "none"}, "notes_on_the_results": {"notes": ["Without the coupling, the valence edge at the zone-boundary point k = (0, 0, 0.5) has three levels within 453 meV. With it, the second pair of levels there lies 385 meV lower than the first, and the third 571 meV lower. The closest fit to one threefold level has a split-off energy of 240 meV. That doesn't count as a value, since levels so far apart may be unrelated, and fit by chance.", "Without the coupling, the conduction edge isn't a threefold level that lies clear of the other bands, so it gets no split-off energy."]}, "run_times": {"this_property": ["r²SCAN single point, 2 runs (12 atoms): 11 s (3×3×3 k-mesh) and 26 s (5×5×5 k-mesh) on 4 vCPUs (Intel Xeon).", "r²SCAN single point with band energies, 3 runs (12 atoms, 3×3×3 k-mesh): from 9 s (bands at 45 k-points) to 20 s (bands at 73 k-points) on 16 vCPUs (Intel Xeon), summing to 43 s.", "r²SCAN+SOC single point with band energies (12 atoms, 3×3×3 k-mesh, with a search for the band edges over many further k-points): 20 s on 16 vCPUs (Intel Xeon).", "Together these used 19 vCPU-minutes."]}}